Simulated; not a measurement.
{"formula": "BaSr2Fe2N4", "space_group": "Immm", "property": "band gap", "method": {"name": "HSE06, without phonons or spin–orbit coupling", "program": "dft", "known_error": "In our tests on 44 magnetic insulators of 3d metals, HSE06 missed the measured gap, mostly an edge of absorption, by 0.7 eV on average, and was usually too wide."}, "notes": ["Whether the gap is direct is judged in the zone of the magnetic cell, which is twice as large as the crystal's primitive cell and folds its bands.", "HSE06 can open a false gap in a magnetic chalcogenide, pnictide or intermetallic compound of V, Cr, Fe, Co or Ni that is really a metal, or make a real gap far too wide: in one of our tests three times the measured one.", "The remaining notes are on the crystal's structure and ground state.", "r²SCAN can choose the wrong magnetic order, or give one to a crystal that really has none."], "structure": {"cell": {"a": 5.189, "b": 5.687, "c": 11.424}, "sites": [["Ba", "2a", 0, 0, 0], ["Sr", "4j", 0.5, 0, 0.2174], ["Fe", "4i", 0, 0, 0.3971], ["N", "4h", 0, 0.238, 0.5], ["N", "4i", 0, 0, 0.2454]], "relaxed_in": "r²SCAN", "starting_structure": "a calculated one, made by putting other elements into a structure from the Materials Project or the Crystallography Open Database and relaxing it with the learned potential PET-OMat"}, "values": {"band_gap_eV": 1.51, "gap_type": "indirect", "least_direct_gap_eV": 1.54}, "ground_state": {"method": "r²SCAN", "program": "dft", "energy_above_hull_meV_per_atom": 31, "band_gap_eV": 0.41, "magnetic_order": "antiferromagnetic"}, "run_times": {"this_property": ["HSE06 single point with band energies (18 atoms, 3×3×3 k-mesh, bands at 6 k-points, spin-polarised): 48 s on 16 vCPUs (AMD EPYC)."]}}